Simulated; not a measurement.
{"step": "Al(N(CH3)3)* → Al* + N(CH3)3*", "face": "Al₃Ti(110)", "about": "Part of a network of reactions for the thermal atomic layer deposition of Al3Ti on itself. The slab was cut from the crystal at rev-vdW-DF2's lattice (a = 3.833, c = 8.610 Å), and is 8.1 Å thick, with its lowest 57% of atoms held and Al outermost. In rev-vdW-DF2 it had the lowest surface energy of 23 endings of 9 low-index faces that aren't polar, each in its smallest cell, at chemical potentials midway between those of the film's equilibria with its two neighbouring solids. In rev-vdW-DF2's tests of this slab with Cl, CO and an adatom, a finer k-mesh than the energies' moved an energy of adsorption by up to 0.03 eV (1.9%), a wider cell (where the site was the same) by 0.007 eV (0.5%), and more held layers by 0.07 eV (4.5%), where the percentages are of those energies' mean size.", "method": "Plane-wave PAW DFT in our DFT code. rev-vdW-DF2 made the structures and vibrations, from starts that learned potentials proposed, and r²SCAN+rVV10, optB88-vdW and RPBE are single points on those structures. optB88-vdW is close kin to rev-vdW-DF2, so their agreement shows little, and RPBE has no dispersion, so it binds large fragments too weakly. A star marks what is adsorbed. Each fragment is alone in its cell on a clean face, where a film that grows is crowded and rough. Energies are electronic, with no zero-point energy unless they say so. The slab is Al66Ti18, with its lowest 48 atoms held, in a cell of 1.40 nm² by 27.5 Å, with a dipole correction. Its k-mesh is 2×2 shifted for structures and 3×3 shifted for energies, which are extrapolated from a Gaussian smearing of 0.2 eV. Each energy had a search for lower electronic states. rev-vdW-DF2's also tested for a magnet, and the other methods have spin only where it found one. Wavenumbers are with the slab held still, so by the reduced mass the stretch of a bond to one of its atoms is too low, by up to about half where that atom is much the lighter. Reactants and products are each at their lowest found, and apart, from runs that aren't among those timed here. Atoms count as bonded within 1.22 times the sum of their covalent radii plus 0.1 Å, and hollows of different stacking aren't told apart.", "search": "The learned potential PET-MAD began 18 scans and 40 guesses with the bonds half made, and refined the lowest, which it also tried at 24 other places. Another learned potential climbed from 32 copies of the lowest tops. DFT tried 2 of the lowest paths, and a lower one may exist. Moves between sites and conformers are taken to be faster than the step. One calculator jumped between all these structures, which is the likely cause of any warning on its trajectory's energy.", "known_errors": ["Against 15 barriers of small molecules on Ru, Rh, Ir and NiAl, derived from measurements (three are those of functionals that match molecular beams, one of them RPBE), the mean absolute error was 0.41 eV (46% of the mean size) in rev-vdW-DF2, 0.50 (55%) in r²SCAN+rVV10, 0.35 (39%) in optB88-vdW and 0.16 (18%) in RPBE. On average rev-vdW-DF2 put the 7 from the gas 0.56 eV (77%) too low, the 5 splittings on the surface 0.29 eV (31%) too low and the 3 recombinations 0.28 eV (22%) too high. In rev-vdW-DF2, 29 differences between them of over 0.2 eV (0.87 on average) were 58% off, and 86% had the right sign. So rev-vdW-DF2 missed our pass mark (0.2 eV and 25%, with differences under 50% off and 85% right in sign). RPBE met it. Trends between faces are barely tested. No measured case had a halogen, a precursor or a large ligand, or was on Mo or a silicide.", "In all 26 whole reactions that were checked against tabulated enthalpies (of metal halides, carbonyls and RuO₄), all four methods put the way from the gaseous precursor to the film too far uphill, by a mean 1.6 to 1.9 eV a molecule (47% to 57% of the mean size). Their spread doesn't show this error, and how it's shared among the steps is unknown.", "A random 162 steps were searched again on PET-MAD alone, about three times as hard and from another seed. In rev-vdW-DF2 its top was over 0.1 eV lower (about 14% of a typical barrier) in 24, and that much higher in 11. Only 10 of the lower ones were converged saddles that lead to the products, and those were at most 0.5 eV lower.", "As a test of the program alone, VASP made r²SCAN+rVV10 single points on the same structures for 1099 steps of smaller fragments without spin. Its barriers differed from our DFT code's by a mean 0.004 eV (0.6% of their mean size), and by at most 0.03."], "outcome": "The top is a saddle that was converged on DFT's forces, with a negative curvature along its mode. DFT relaxations from its two sides gave the structures before and after it. Those could stop at 0.05 eV/Å, so either may be a shelf and no true minimum.", "top_above_the_reactants_eV": {"rev-vdW-DF2": 0.51, "r²SCAN+rVV10": 0.73, "optB88-vdW": 0.48, "RPBE": 0.36, "range": "0.37 eV, 71% of their mean size (0.25 eV without RPBE)"}, "reaction_energy_eV": {"rev-vdW-DF2": -0.16, "r²SCAN+rVV10": -0.02, "optB88-vdW": -0.18, "RPBE": -0.02, "range": "0.16 eV, of values near zero (0.16 eV without RPBE)", "signs": "too near zero to tell"}, "rates": {"about": "By transition-state theory, at kT/h over the highest in free energy of the top and the two sides, with no tunnelling, diffusion or count of equivalent paths. Where two fragments meet, a constant is per site, and is to be multiplied by both coverages. The adsorbate's atoms vibrate harmonically on a rigid slab, with imaginary modes and those under 50 cm⁻¹ raised to that, which understates the entropy of what is loosely bound.", "°C": [200, 300, 400], "forward": {"rev-vdW-DF2_zero_point_change_to_the_top_eV": -0.06, "rev-vdW-DF2_prefactor_over_the_top_at_300_°C_per_s": "1.7e+13", "log10_rate_constant_per_s": {"rev-vdW-DF2": [8.4, 9.3, 9.9], "r²SCAN+rVV10": [6.1, 7.4, 8.3], "optB88-vdW": [8.7, 9.6, 10.2], "RPBE": [9.9, 10.6, 11.0], "range": [3.8, 3.2, 2.7], "range_without_RPBE": [2.6, 2.2, 1.9]}}, "backward": {"rev-vdW-DF2_zero_point_change_to_the_top_eV": -0.04, "rev-vdW-DF2_prefactor_over_the_top_at_300_°C_per_s": "2.1e+13", "log10_rate_constant_per_s": {"rev-vdW-DF2": [6.6, 7.8, 8.7], "r²SCAN+rVV10": [5.7, 7.1, 8.1], "optB88-vdW": [6.7, 7.9, 8.7], "RPBE": [9.7, 10.4, 10.8], "range": [4.0, 3.3, 2.7], "range_without_RPBE": [1.0, 0.8, 0.6]}}}, "in_rev-vdW-DF2": {"apart": {"Al(N(CH3)3)*": "Al to 5 Al", "Al*": "Al to 5 Al", "N(CH3)3*": "N to 1 Al"}, "along_the_path": {"before": {"eV_against_the_top_on_the_structures_mesh": -0.49, "parting_Al1–N6_Å": 2.11, "bonded": "Al to 5 Al"}, "top": {"eV_against_the_top_on_the_structures_mesh": 0.0, "parting_Al1–N6_Å": 3.14, "bonded": "Al to 5 Al"}, "after": {"eV_against_the_top_on_the_structures_mesh": -0.48, "parting_Al1–N6_Å": 3.65, "bonded": "Al to 5 Al; N to 1 Al"}}, "at_the_top": {"bonds_to_the_slab_Å": {"Al1–Al(s)": [2.64, 2.78, 2.79, 2.8, 2.85]}, "own_bonds_Å": {"C2–N6": 1.46, "N6–C7": 1.46, "N6–C11": 1.46}, "bader_charge_e": 0.07, "bader_charges_e": {"Al1": 0.09, "C2": 0.33, "N6": -0.98, "C7": 0.33, "C11": 0.33}, "work_function_eV": {"clean": 4.3, "with_it": 3.9}, "largest_move_of_a_slab_atom_Å": 0.27, "wavenumbers_cm-1": "38i 35 39 67 85 103 115 196 211 257 271 283 373 413 418 812 1024 1026 1034 1077 1080 1166 1255 1259 1385 1390 1421 1424 1426 1430 1444 1453 1454 2827 2835 2845 2952 2962 2965 2997 3003 3009", "structure_Å": "Al1 0.00 0.00 1.27; C2 2.53 -2.52 3.48; H3 2.80 -2.94 4.47; H4 2.46 -3.35 2.76; H5 3.34 -1.85 3.16; N6 1.27 -1.79 3.52; C7 1.35 -0.67 4.45; H8 1.55 -1.00 5.49; H9 2.16 0.01 4.14; H10 0.41 -0.10 4.43; C11 0.15 -2.66 3.83; H12 0.25 -3.11 4.85; H13 0.10 -3.48 3.09; H14 -0.79 -2.10 3.79; Al(s) -0.08 0.04 -1.37; Al(s) 1.27 -2.13 0.02; Al(s) -1.40 2.16 0.04; Al(s) -1.40 -2.11 0.05; Al(s) 1.27 2.17 0.06"}}, "run_times": ["a search for a fragment's poses with the learned potential PET-MAD (98 atoms): 598 s on 16 vCPUs (AMD EPYC).", "a search for a step's saddles with the learned potential PET-MAD (98 atoms): 1,662 s on 16 vCPUs (Intel Xeon).", "rev-vdW-DF2 search for a saddle and its ends in our DFT code, with the learned potential PET-MAD choosing the steps, 2 runs (98 atoms): 134 to 610 s each on 16 vCPUs (AMD EPYC, Intel Xeon).", "rev-vdW-DF2 relaxation of a slab in our DFT code (84 atoms): 22 s on 16 vCPUs (AMD EPYC).", "rev-vdW-DF2 single point on a slab in our DFT code, with a search for lower electronic states, 3 runs (84 to 98 atoms): 15 to 689 s each on 16 vCPUs (AMD EPYC, Intel Xeon).", "r²SCAN+rVV10 single point on a slab in our DFT code, with a search for lower electronic states, 2 runs (84 to 98 atoms): 85 to 449 s each on 16 vCPUs (AMD EPYC, Intel Xeon).", "optB88-vdW single point on a slab in our DFT code, with a search for lower electronic states, 2 runs (84 to 98 atoms): 29 to 65 s each on 16 vCPUs (AMD EPYC, Intel Xeon).", "RPBE single point on a slab in our DFT code, with a search for lower electronic states, 2 runs (84 to 98 atoms): 21 to 51 s each on 16 vCPUs (AMD EPYC, Intel Xeon).", "searches for saddles and their ends with a learned potential, and not DFT (98 atoms): 22 s on one shared H100.", "rev-vdW-DF2 force constants of an adsorbate by finite differences in our DFT code, 3 runs (98 atoms): 578 to 1,827 s each on 16 vCPUs (Intel Xeon)."]}